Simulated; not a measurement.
{"formula": "Rb2U3ZrO12", "space_group": "R-3m", "property": "spin–orbit splittings at the band edges", "method": {"name": "r²SCAN with spin–orbit coupling", "program": "dft", "known_error": "In our tests on 11 semiconductors with no atom heavier than tellurium, r²SCAN's split-off energies were typically 5% under the measured ones (in Carrier and Wei, arXiv:cond-mat/0403409), while its gaps are usually too narrow, and its spin splittings have had only one test against measurement (Sakano et al., arXiv:1205.3005)."}, "notes": ["The bands, and so the gap, were made self-consistent with spin–orbit coupling, with no atom moved.", "The crystal has an inversion, which with time reversal keeps every level twofold, so no band's spins are split.", "Coordinates of k are in the reciprocal axes of the conventional cell.", "The remaining notes are on the crystal's structure and ground state.", "Where empty 5f levels set the gap, that in r²SCAN can be far narrower than a hybrid functional's, and we haven't tested it against measurement.", "With spin–orbit coupling a gap in r²SCAN is usually too narrow, so it needn't be nearer the real one than the gap without."], "values": {"r²SCAN_gap_without_the_coupling_eV": 2.12, "r²SCAN_gap_with_the_coupling_eV": 1.67, "valence_top_at": "Γ", "conduction_bottom_at": "zone-boundary point k = (0, 0, 1.5)", "valence_spin_splitting_meV": 0, "valence_spin_splitting_coefficient_α_eV_Å": 0, "conduction_spin_splitting_meV": 0, "conduction_spin_splitting_coefficient_α_eV_Å": 0}, "structure": {"cell": {"a": 7.91, "c": 18.551}, "sites": [["Rb", "6c", 0, 0, 0.3723], ["U", "9d", 0.5, 0, 0.5], ["Zr", "3a", 0, 0, 0], ["O", "18h", 0.1277, 0.8723, 0.1905], ["O", "18h", 0.1263, 0.8737, 0.9369]], "relaxed_in": "r²SCAN", "starting_structure": "a calculated one from the Alexandria database"}, "ground_state": {"method": "r²SCAN", "program": "dft", "energy_above_hull_meV_per_atom": 44, "magnetic_order": "none"}, "notes_on_the_results": {"notes": ["Without the coupling, neither edge is a threefold level that lies clear of the other bands, so no split-off energy is given."]}, "run_times": {"this_property": ["r²SCAN+SOC single point with band energies (18 atoms, 3×3×3 k-mesh, with a search for the band edges over many further k-points): 13 s on 16 vCPUs (Intel Xeon)."]}}